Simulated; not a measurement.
{"formula": "Na2TeO3", "space_group": "P2_1/c", "property": "lattice thermal conductivity", "of": {"temperature_K": 300}, "method": {"name": "the phonons' Boltzmann equation with three-phonon, four-phonon and isotope scattering, and wave-like tunnelling between branches, on forces from r²SCAN", "program": "The DFT code, phono3py 4.13 and FourPhonon 1.3, with our own scripts for the force constants", "known_error": "In our test of r²SCAN near 300 K on 7 crystals with such strongly damped phonons, it was typically a factor of 1.4 from the measured value, and mostly too low."}, "notes": ["The conductivity is a mean over directions, for the perfect lattice as it is at 0 K, whether or not that survives to this temperature.", "The force constants were fitted to the forces in 70 randomly displaced supercells, with Born charges found by perturbation theory with r²SCAN.", "The strongest bonds set the cubic forces' share, which says little of a loosely held atom.", "The carriers' medians are weighted by the heat that each mode carries, and that of the free path needn't be the product of the other two. These medians follow whichever modes still carry the heat, so more scattering can raise them.", "Branches are counted from the lowest at each wavevector.", "The phonons' mesh has 225 wavevectors, and a listed mode's share of the heat is that of all its equivalent wavevectors together. The modes nearest Γ also stand for the longer waves that the mesh misses, so their shares, and those of the lowest frequencies, depend on the mesh.", "Tunnelling between branches is in the conductivity, and is left out of the shares of the heat and of the medians.", "An element's sites are numbered in the order in which the structure lists them.", "Wavevectors q are in the reciprocal axes of the conventional cell.", "The values leave out spin–orbit coupling.", "The remaining notes are on the crystal's structure and ground state.", "The gap in r²SCAN is typically 20 to 30% too narrow, by our tests."], "caution": "Some of these results are doubtful; see the notes after them.", "structure": {"cell": {"a": 4.937, "b": 10.231, "c": 6.84, "beta": 91.95}, "sites": [["Na", "4e", 0.2435, 0.2468, 0.4051], ["Na", "4e", 0.2549, 0.5866, 0.8589], ["Te", "4e", 0.2387, 0.5825, 0.3327], ["O", "4e", 0.14, 0.0954, 0.1501], ["O", "4e", 0.2511, 0.0631, 0.6645], ["O", "4e", 0.2719, 0.7164, 0.145]], "relaxed_in": "r²SCAN", "starting_structure": "a measured one from the Crystallography Open Database"}, "values": {"conductivity_W_per_m_K": 1.8, "conductivity_by_axis_W_per_m_K": {"a": 1.8, "b": 1.8, "c": 1.9}, "principal_conductivities_W_per_m_K": [1.8, 1.8, 1.9], "isotopically_pure_conductivity_W_per_m_K": 1.8, "conductivity_in_100_nm_grains_W_per_m_K": 1.5, "conductivity_by_axis_within_one_100_nm_grain_W_per_m_K": {"a": 1.4, "b": 1.5, "c": 1.6}, "frequency_below_which_heat_is_carried_in_100_nm_grains_cm-1": {"50%": 54, "90%": 154}, "percent_of_heat_by_the_lowest_three_branches_in_100_nm_grains": 66, "lattice_thermal_diffusivity_mm2_per_s": 0.76, "isochoric_heat_capacity_MJ_per_m3_K": 2.4, "heat_carriers": {"median_free_path_nm": 15, "median_speed_km_per_s": 2.4, "median_lifetime_ps": 6.3, "percent_of_heat_capacity_that_carries_half_the_heat": 0.77}, "frequency_below_which_heat_is_carried_cm-1": {"50%": 47, "90%": 103}, "percent_of_heat_by_frequency_cm-1": {"0 to 25": 15, "25 to 50": 38, "50 to 75": 28, "75 to 100": 8, "100 to 125": 2, "125 to 150": 1, "150 to 175": 1, "175 to 200": 1, "200 to 225": 1, "over 225": 5}, "percent_of_heat_by_branch": {"1": 19, "2": 35, "3": 19, "4": 5, "5": 6, "6": 2, "7 to 72": 15}, "modes_that_carry_the_most_heat": [{"branch": 2, "at": "q = (0, 1/5, 0)", "equivalent_wavevectors": 2, "frequency_cm-1": 18, "speed_km_per_s": 2.8, "lifetime_ps": 63, "percent_of_heat": 4.6}, {"branch": 2, "at": "q = (1/9, 0, 0)", "equivalent_wavevectors": 2, "frequency_cm-1": 20, "speed_km_per_s": 2.6, "lifetime_ps": 56, "percent_of_heat": 4.3}, {"branch": 1, "at": "q = (1/9, 0, 0)", "equivalent_wavevectors": 2, "frequency_cm-1": 19, "speed_km_per_s": 2.5, "lifetime_ps": 55, "percent_of_heat": 4.3}, {"branch": 2, "at": "q = (0, 0, 1/5)", "equivalent_wavevectors": 2, "frequency_cm-1": 25, "speed_km_per_s": 2.6, "lifetime_ps": 32, "percent_of_heat": 3.6}, {"branch": 2, "at": "q = (0, 1/5, 1/5)", "equivalent_wavevectors": 4, "frequency_cm-1": 31, "speed_km_per_s": 2.7, "lifetime_ps": 17, "percent_of_heat": 3.1}, {"branch": 3, "at": "q = (1/9, 1/5, 0)", "equivalent_wavevectors": 4, "frequency_cm-1": 42, "speed_km_per_s": 4.0, "lifetime_ps": 8.3, "percent_of_heat": 2.7}, {"branch": 3, "at": "q = (0, 0, 1/5)", "equivalent_wavevectors": 2, "frequency_cm-1": 38, "speed_km_per_s": 3.8, "lifetime_ps": 9.9, "percent_of_heat": 2.3}, {"branch": 1, "at": "q = (0, 1/5, 1/5)", "equivalent_wavevectors": 4, "frequency_cm-1": 30, "speed_km_per_s": 2.5, "lifetime_ps": 15, "percent_of_heat": 2.3}], "heat_capacity_weighted_anharmonic_linewidth_percent_of_frequency": 4.8, "that_linewidth_without_four_phonon_scattering_percent": 3.0, "cubic_forces_at_classical_thermal_displacements_percent_of_harmonic": 19, "four_phonon_percent_of_heat_carrying_phonons_scattering": 13, "tunnelling_percent_of_conductivity": 17}, "ground_state": {"method": "r²SCAN", "program": "dft", "energy_above_hull_meV_per_atom": 0, "magnetic_order": "none"}, "notes_on_the_results": {"notes": ["The direction of the lowest principal value lies 36° from the normal to b and c.", "The conductivity would be 15% higher without four-phonon scattering, and unchanged in the relaxation-time approximation.", "Our own correction for the longest sound waves, which phono3py's mesh samples poorly, gives 14% of the conductivity.", "The grains' walls are taken to scatter every phonon. The conductivity in grains includes 0.31 W/(m K) of tunnelling, which was calculated again with the walls' scattering added to the modes' widths. The values by axis within one grain include tunnelling.", "Tunnelling isn't calculated again for the mean values without four-phonon scattering and with one isotope of each element, but is held at 0.31 W/(m K).", "By the fitted force constants, the lowest optical mode at Γ is 69 cm⁻¹, with 52% of its kinetic energy on Na (37% on Na1 and 15% on Na2), 34% on Te and 13% on O; and the lowest mode of the waves that double the cell, at q = (0, 1/2, 0), is 38 cm⁻¹, moving the atoms mostly along c, with 57% of its kinetic energy on Te, 23% on Na (12% on Na1 and 11% on Na2) and 20% on O. Under 40 cm⁻¹ the fit can be off by tens of cm⁻¹, and can hide a weak instability. A mode can be low because its atoms are heavy, so these shares needn't show which atom is held most loosely.", "At 300 K its phonons are strongly damped. Heat then also shifts their frequencies, which is left out, and can change the value by a third or more.", "A separate calculation of its harmonic spectrum, by frozen waves, found no imaginary mode at its own wavevectors.", "The remaining notes are on the crystal's structure and ground state.", "Learned potentials relaxed some other structures of this formula and put them higher, and DFT didn't calculate them, so one may still be lower."]}, "run_times": {"this_property": ["Drawing of randomly displaced supercells: 2 s on 4 vCPUs (AMD EPYC).", "r²SCAN single point, 64 runs: from 6 s (72 atoms, 4 k-points) to 30 s (120 atoms, 6 k-points) on 16 vCPUs (AMD EPYC), summing to 13 min.", "r²SCAN single point, 10 runs: from 21 s (72 atoms, 3 k-points) to 28 s (120 atoms, 1 k-point) on 4 vCPUs (AMD EPYC), summing to 3.9 min.", "r²SCAN DFPT permittivity and Born charges with their ground state (24 atoms, 36 k-points, further k-points of its own for the field's response): 36 s on 16 vCPUs (AMD EPYC).", "phono3py and FourPhonon, phonon Boltzmann transport with three-phonon scattering and randomly sampled four-phonon processes, after a fit of force constants to given forces (24 atoms, 225 three-phonon q-points): 4.8 min on 16 vCPUs (AMD EPYC).", "Together these used 5.3 vCPU-hours."]}}